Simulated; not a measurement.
{"property": "adsorption energy", "adsorbate": "SiHMe3", "adsorbate_name": "trimethylsilane", "adsorbate_formula": "C3H10Si", "surface": "bare Pd(111)", "series": ["Adsorption of trimethylsilyl compounds, Me3SiX, on bare Pd(111), changing the group X", "Adsorption of the methylsilanes on bare Pd(111), changing the number of methyl groups", "Adsorption of SiHMe3 on the close-packed faces of bare metals, changing the metal"], "definition": "The energy of the slab with one adsorbate, less those of the relaxed clean slab and the free adsorbate, so that a negative one means binding. It has no zero-point, thermal or spin–orbit term.", "method": "Plane-wave PAW DFT, with a dipole correction and Gaussian smearing of 0.2 eV, extrapolated to none. r²SCAN+rVV10 relaxed the slabs at a cutoff of 570 eV with a shifted 2×2 mesh, and their energies are single points with a shifted 3×3 mesh. rev-vdW-DF2 and vdW-DF2 each relaxed the lowest structure and its references again, with no search of its own (so a looser form may be lower in it) and with the slab scaled to its own lattice, at 510 eV (570 for vdW-DF2). The free adsorbate is in a box, at Γ with 0.01 eV of smearing, relaxed from a conformer that the learned potential OrbMol chose. The DFT code's cutoffs are the middle of a smooth edge, and its single points have its search for lower electronic states. The slab's runs have no spin, though r²SCAN+rVV10 would lower the clean one's free energy at this smearing by 0.43 eV by making it magnetic, which is probably an artefact.", "slab": "The slab was cut from the bulk crystal, with 4 atomic layers. The lowest 2 are held at the bulk's places. Its cell has 64 Pd, and one adsorbate on one side, which is 0.95 per nm².", "search": "The learned potential PET-MAD with D3 and another learned potential proposed poses from 240 starts and 48 further moves. DFT took a few steps in 11 trials, and went on to relax 5. The search was for the whole molecule, and didn't look for its reactions, whose products may lie much lower. Starts were put in contact, so a barrier may lie between the gas and a structure here.", "known_errors": "Against 16 measured energies of NH₃ and small organic molecules on Cu, Ag, Au and Pt, r²SCAN+rVV10 failed our check. It missed them by 0.22 eV on average (31% of their mean), always binding too strongly, and changes between like cases by 0.22 eV (42%). The other methods' errors in the energies were 11% in rev-vdW-DF2, 34% in vdW-DF2 and 55% in RPBE (4 cases). None of those adsorbates had Si. Against the RPA on its own structures, on Cu, Ru, Mo and TiN, r²SCAN+rVV10 bound molecules more strongly by 0.42 eV on average (44%, in 38 cases), and atoms and radicals by 0.45 eV (12%, in 17). rev-vdW-DF2 did so by 21% and 13%. In 70 random cases, two searches that were at least as thorough as this one differed by over 0.05 eV in five (by up to 1.2 eV, or about 50%), and in a sixth only one of them found a minimum with the molecule whole. So a lower structure is missed in a few per cent or more. In 25 cases, 1.3 to 2 times the area moved the energy by 0.02 eV on average (1%), and 0.19 at most. On ten metallic faces two more held layers moved CO's and O's energies by 0.06 eV on average (2%), and by 0.13 at most.", "adsorption_energy_eV": {"r²SCAN+rVV10": -0.72, "rev-vdW-DF2": -0.56, "vdW-DF2": -0.47}, "agreement": "The 3 functionals agree on the sign. They span 0.25 eV, or 35% of r²SCAN+rVV10's value.", "lower_product_from_another_start": {"about": "So in r²SCAN+rVV10 the whole adsorbate is at best metastable. The barrier to this wasn't calculated and may be high, and other products may lie lower.", "binding": "It is split into C3H9Si (bonded to the surface's Pd) and H (bonded to the surface's Pd). Within the adsorbate 1 Si–H bond opened.", "energy_from_the_same_zero_eV": {"r²SCAN+rVV10": -2.23, "rev-vdW-DF2": -1.87, "vdW-DF2": -1.14}}, "log10_of_the_desorption_rate_per_s": {"about": "Only an estimate, which takes the binding energy for the barrier. Its prefactor of 1e16 per second is assumed, and could be off by two or three powers of ten. Each 0.1 eV of error in the energy is about another, and r²SCAN+rVV10 mostly binds too strongly, so the true rate is probably higher, and may lie outside the range. A reaction may come first.", "150 °C": {"r²SCAN+rVV10": 7, "range_over_the_functionals": [7, 10]}, "300 °C": {"r²SCAN+rVV10": 10, "range_over_the_functionals": [10, 12]}}, "in_r²SCAN+rVV10": {"geometry": {"about": "A bond here is a distance within 0.4 Å of the sum of two covalent radii, or 0.3 Å with H, and a partial one within about 0.7 Å.", "binding": "Its H is near enough to the surface's Pd for a long or partial bond.", "bonds_to_the_surface": {"adsorbate H (which had bonds to 1 C) to surface Pd": {"ang": [2.14], "bond_index_ICOBI": [0.04]}}, "height_of_its_lowest_C_over_the_outermost_Pd_ang": 3.24, "its_most_changed_bonds_free_and_adsorbed_ang": {"C–H": [[1.093, 1.111], [1.093, 1.111], [1.093, 1.109], [1.092, 1.092]]}, "largest_move_in_the_slab_but_for_H_ang": {"Pd": 0.01}, "shortest_distance_to_its_periodic_images_ang": 6.09}, "parts_of_the_energy_eV": {"straining_the_slab": 0.0, "straining_the_adsorbate": 0.02, "between_its_periodic_images_without_the_slab": 0.0, "joining_the_two_in_those_shapes": -0.74}, "rVV10's_term_within_the_whole_eV": -0.41, "bader_charges_e": {"net_on_the_adsorbate's_atoms": 0.02, "at_its_closest_bonds_before_and_after": {"adsorbate H (which had bonds to 1 C)": [0.0, -0.01], "surface Pd": [-0.03, -0.02]}}, "dipole_of_the_free_adsorbate_debye": 0.62, "work_function_clean_and_covered_eV": [5.33, 5.03], "d_band_centre_of_the_clean_site_from_the_fermi_level_eV": {"Pd": -1.82}, "structure": {"about": "In Å, from the slab's nearest atom, with z along the outward normal.", "cell_ang": [[11.004, 0.0, 0.0], [-5.502, 9.529, 0.0], [0.0, 0.0, 28.0]], "adsorbate": ["Si 1.55 -0.71 3.86", "H 1.52 -0.72 5.35", "C 1.57 -2.47 3.24", "H 2.43 -3.04 3.61", "H 1.66 -2.46 2.13", "H 0.66 -3.02 3.48", "C 3.08 0.19 3.28", "H 4.00 -0.29 3.62", "H 3.10 1.24 3.60", "H 3.11 0.20 2.17", "C 0.02 0.17 3.24", "H -0.06 1.20 3.61", "H 0.07 0.24 2.13", "H -0.90 -0.36 3.48"], "nearest_atoms_of_the_slab": ["Pd 0.00 0.00 0.00", "Pd 1.38 -2.39 0.00", "Pd 2.77 0.00 0.00", "Pd 4.14 2.38 0.00", "Pd 5.51 0.00 0.00", "Pd 4.14 -2.39 0.00", "Pd 1.38 2.39 -0.01", "Pd 2.76 -4.77 0.00", "Pd -1.37 2.38 0.00", "Pd -2.75 0.00 0.00", "Pd 0.01 -4.77 0.00", "Pd -1.38 -2.39 0.00"]}}, "as_the_other_functionals_relaxed_it": {"rev-vdW-DF2": {"lattice_longer_by_percent": 0.6, "distance_from_its_H_to_Pd_ang": 2.23}, "vdW-DF2": {"lattice_longer_by_percent": 5.1, "binding": "No atom of it is within bonding distance of the surface, and it has no ordinary hydrogen bond.", "distance_from_its_H_to_Pd_ang": 2.46}}, "orbital_levels_from_the_vacuum_eV": {"about": "An empty level within 1.2 eV of the vacuum is left out.", "r²SCAN+rVV10": {"free_adsorbate": {"highest_filled": -7.49}}}, "runs_below": "They are those on the slab with its adsorbate, and any that ran out of memory. The references' had like inputs, and are left out with their warnings. The first steps were stopped after six on purpose, which the DFT code can call a failure.", "run_times": ["relaxations with a learned potential, and not DFT (78 atoms): 13 s on one shared H100.", "search for poses with the learned potential PET-MAD-S 1.6.0 and D3 (78 atoms): 1,043 s on 16 vCPUs (AMD EPYC).", "r²SCAN+rVV10 first steps from several poses in the DFT code, 4 runs (78 atoms): 280 to 2,721 s each on 8 vCPUs (AMD EPYC, Intel Xeon).", "r²SCAN+rVV10 relaxation, 5 runs (78 atoms): 102 to 3,101 s each on 8 vCPUs (AMD EPYC, Intel Xeon).", "r²SCAN+rVV10 single point, 4 runs (78 atoms): 296 to 1,687 s each on 8 vCPUs (AMD EPYC, Intel Xeon).", "rev-vdW-DF2 relaxation, 2 runs (78 atoms): 410 to 1,142 s each on 8 vCPUs (Intel Xeon).", "rev-vdW-DF2 single point, 2 runs (78 atoms): 113 to 124 s each on 8 vCPUs (AMD EPYC).", "vdW-DF2 relaxation, 2 runs (78 atoms): 929 to 1,599 s each on 8 vCPUs (Intel Xeon).", "vdW-DF2 single point, 2 runs (78 atoms): 117 to 118 s each on 16 vCPUs (Intel Xeon)."]}